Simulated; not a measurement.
{"material": "amorphous Ni₈₁Zr₁₉", "nominal_atomic_percent": {"Ni": 81.0, "Zr": 19.0}, "how_its_cells_were_made": "The learned potential PET-MAD-S 1.6 cooled 6 melts of about 100 atoms (starting temperature 1700 to 1900 K) at 13 to 15 K/ps, with its pressure corrected to DFT's, to 45% of their starting temperature, and then to 300 K in a few ps. VASP, in r²SCAN at one k-point, with collinear spin from a ferromagnetic start, then relaxed each glass's atoms and volume at 0 K. So fast a quench leaves more disorder than a real glass has, and the composition may really crystallise or unmix.", "cell": "Number 2 of 6. One cell's values scatter about the glass's.", "atoms_in_the_cell": {"Ni": 81, "Zr": 19}, "structure": {"method": "A learned potential's quench, relaxed in r²SCAN by VASP.", "cubic_cell_side_angstrom": 10.79, "positions_angstrom": {"Ni": [[8.35, 9.97, 3.67], [7.01, 5.36, 2.77], [10.19, 1.7, 7.54], [9.54, 1.46, 4.4], [3.28, 5.31, 0.69], [9.71, 4.62, 1.95], [1.14, 1.05, 1.17], [3.69, 8.88, 1.38], [3.54, 2.68, 3.7], [0.38, 8.66, 6.52], [4.42, 7.7, 5.53], [4.39, 5.05, 5.18], [1.2, 8.71, 9.1], [9.35, 5.74, 8.64], [5.08, 8.49, 8.05], [7.81, 0.92, 8.05], [1.78, 2.8, 7.5], [6.4, 6.44, 4.91], [8.92, 6.06, 3.87], [2.16, 8.88, 4.98], [2.74, 8.15, 7.34], [6.19, 9.04, 4.62], [3.34, 9.98, 8.82], [3.31, 0.53, 2.28], [5.73, 5.59, 0.65], [4.6, 5.03, 9.31], [3.68, 1.57, 8.2], [8.52, 3.52, 8.14], [10.0, 7.93, 10.16], [0.41, 10.47, 4.64], [1.25, 5.09, 1.8], [2.35, 5.29, 8.15], [3.95, 3.8, 7.28], [8.88, 8.78, 1.48], [5.66, 1.79, 6.61], [0.85, 1.83, 5.56], [7.49, 1.47, 3.14], [8.37, 0.25, 1.22], [8.06, 2.48, 6.07], [7.05, 0.44, 5.3], [6.17, 4.45, 6.96], [1.27, 1.37, 9.51], [0.58, 6.76, 7.92], [1.48, 7.85, 0.73], [9.53, 2.21, 1.88], [6.25, 7.95, 1.03], [10.19, 10.23, 8.71], [10.47, 6.84, 1.79], [9.3, 8.12, 7.87], [7.45, 7.75, 3.09], [8.7, 3.59, 3.8], [2.56, 0.43, 4.47], [3.41, 1.96, 5.9], [1.61, 9.68, 2.54], [9.19, 4.12, 10.43], [4.81, 3.41, 0.2], [3.95, 9.37, 3.65], [4.81, 4.3, 2.44], [2.82, 2.99, 1.45], [10.28, 0.03, 2.54], [0.55, 3.21, 0.46], [6.51, 1.01, 10.75], [7.01, 9.48, 7.07], [2.07, 9.99, 0.05], [2.14, 3.88, 5.38], [2.64, 3.45, 9.74], [0.16, 3.65, 8.86], [4.98, 0.83, 4.14], [5.19, 9.45, 10.35], [6.05, 7.11, 9.66], [8.09, 4.91, 5.74], [4.48, 6.24, 7.33], [2.05, 7.31, 2.98], [8.24, 8.04, 5.36], [7.11, 4.98, 9.48], [5.62, 0.09, 8.54], [2.82, 5.01, 3.39], [9.96, 6.58, 6.04], [0.38, 5.4, 3.97], [10.52, 10.05, 0.31], [5.21, 1.96, 2.06]], "Zr": [[0.88, 2.72, 3.19], [6.07, 2.73, 8.87], [7.18, 6.8, 7.41], [7.26, 3.32, 1.24], [4.71, 6.91, 2.95], [4.46, 10.22, 6.23], [8.26, 6.41, 0.55], [3.81, 1.01, 10.68], [3.47, 7.39, 9.86], [7.72, 9.47, 9.76], [10.43, 8.21, 3.85], [6.14, 3.33, 4.48], [10.41, 4.08, 6.25], [2.07, 6.4, 5.65], [6.05, 10.18, 2.17], [9.45, 1.58, 10.04], [0.75, 5.7, 10.25], [1.56, 0.06, 7.22], [9.24, 10.42, 6.25]]}}, "density": {"method": "The volume that VASP's r²SCAN gave after the learned potential's quench.", "known_error": "Against 31 measured amorphous metals it was 3% high on average, and its root-mean-square error in a change was 9%.", "g_per_cm3": 8.58}}